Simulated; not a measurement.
{"formula": "Ba3AlAs3", "space_group": "Cmce", "property": "surface energy and band edges", "of": {"face": "(0 0 1)", "termination": "Ba, with 2 Ba at 0.32 Å beneath it as cut"}, "method": {"name": "r²SCAN+rVV10 on a slab, with HSE06 for the band edges that are marked so", "program": "dft", "known_error": "In our tests on ten faces, ionisation energies were on average 0.4 eV off in HSE06 and 0.8 in r²SCAN, and up to 1.1 and 1.7 too low (MgO), and seven faces' affinities 0.3 and 0.4 eV off on average, and up to 0.9 and 1.2; the surface energy is untested."}, "notes": ["The cut breaks 8.8 Ba–As (3.35 to 3.37 Å) bonds per nm², for the two new faces together.", "The slab is bare and stoichiometric. A learned potential (PET-OMat) chose its cut and starting positions, from which r²SCAN+rVV10 relaxed it, with its middle held. A reconstruction may have been missed."], "caution": "The crystal's structure or ground state is in some doubt; see the notes after the results.", "values": {"surface_energy_J_per_m2": 0.46, "ionisation_energy_eV": 3.0, "electron_affinity_eV": 2.1, "ionisation_energy_hse06_eV": 3.14, "electron_affinity_hse06_eV": 1.9, "gap_at_face_eV": 0.9, "tensile_surface_stress_averaged_over_directions_N_per_m": 0.7, "outer_atoms_move_out_from_slab_middle_A": {"Ba": 0.02}}, "structure": {"cell": {"a": 19.843, "b": 6.876, "c": 13.301}, "sites": [["Ba", "8f", 0, 0.1682, 0.1538], ["Ba", "16g", 0.1756, 0.1862, 0.87], ["Al", "8d", 0.4173, 0, 0], ["As", "8f", 0, 0.2043, 0.4046], ["As", "16g", 0.1564, 0.19, 0.6181]], "relaxed_in": "r²SCAN+rVV10", "starting_structure": "a measured one from the Crystallography Open Database", "slab": {"atoms": 56, "thickness_A": 26.6, "surface_cell": {"a": 6.88, "b": 10.5, "gamma": 70.9}}}, "ground_state": {"method": "r²SCAN+rVV10", "program": "dft", "energy_above_hull_meV_per_atom": 0, "magnetic_order": "none"}, "notes_on_the_results": {"notes": ["The remaining notes are on the crystal's structure and ground state.", "Learned potentials relaxed some other structures of this formula and put them higher, and DFT didn't calculate them, so one may still be lower.", "At its size, the gap in r²SCAN+rVV10 is typically 20 to 40% too narrow, by our tests, and can be under half the real one."]}, "run_times": {"this_property": ["The learned potential PET-OMat, first guess at the structure, which DFT may not use (28 atoms): 10 s on 4 vCPUs (AMD EPYC).", "The learned potential PET-OMat, screening and relaxations of candidate slabs, 4 runs: from 57 s (at most 128 atoms, 1 face) to 6.6 min (at most 128 atoms, 13 faces) on 16 vCPUs, summing to 13 min.", "r²SCAN+rVV10 relaxation in a fixed cell (28 atoms, 16 k-points, cell with vacuum, 5 steps): 5 s on one H100 GPU.", "r²SCAN+rVV10 single point, 3 runs (28 atoms): from 51 s (45 k-points) to 1.8 min (60 k-points) on 4 vCPUs, summing to 4.0 min.", "r²SCAN+rVV10 relaxation in a fixed cell, 5 runs (cell with vacuum): from 53 s (84 atoms, 8 k-points, 2 steps) to 3.5 min (84 atoms, 8 k-points, 5 steps) on 16 vCPUs (AMD EPYC), summing to 8.5 min.", "r²SCAN+rVV10 single point, 9 runs: from 11 s (28 atoms, 9 k-points, cell with vacuum) to 2.5 min (84 atoms, 10 k-points, cell with vacuum) on 16 vCPUs (AMD EPYC), summing to 8.0 min.", "r²SCAN+rVV10 single point with band energies, 5 runs: from 13 s (28 atoms, 24 k-points, bands at 1 k-point) to 5.1 min (84 atoms, 10 k-points, bands at 15 k-points, cell with vacuum) on 16 vCPUs (AMD EPYC), summing to 10 min.", "HSE06 single point (28 atoms, 12 k-points): 29 s on 32 vCPUs (AMD EPYC).", "HSE06 single point, 3 runs (cell with vacuum): from 2.2 min (28 atoms, 9 k-points) to 4.0 min (56 atoms, 6 k-points) on 16 vCPUs (AMD EPYC), summing to 10 min.", "Together these used 14 vCPU-hours and 5 s of an H100.", "These runs were for 3 cuts of its faces together."]}}